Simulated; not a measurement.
{"formula": "Cs3In2Cl7", "space_group": "I4/mmm", "property": "orbital make-up of the electronic states", "method": {"name": "r²SCAN+rVV10, with Löwdin's projections of the states", "program": "our DFT code", "known_error": "In our tests on 61 crystals, our DFT code and VASP agreed within 0.05 eV on a centre and 1 point on a share nine times in ten, but another choice of orbitals often changes a share by 10 to 60% of itself, and typically moves a centre by 0.1 eV, or by 0.3 for an early metal's d and 0.7 for a metal's p."}, "notes": ["Our DFT code projects the states on free atoms' orbitals, made orthogonal by Löwdin's method, and our own script averages over energy, so counts and shares are approximate.", "A shell's centre is the mean energy of the middle 80% of its filled states, over all its element's atoms, and its marks are the means around their 10% and 90% points. Its count includes its share of the bonds, so a formally empty shell has one too.", "Energies are from the Fermi level, and states are counted down to −17 eV. A shell may have gaps between its marks, so its centre is a mean and needn't be a level. Weight in a distant band can pull a mark far out, and the centre too.", "Densities of states are of both spins, and are converged to about 5%, except beside narrow peaks and in dips. Those at the Fermi level are averaged over about 0.1 eV, so beside a steep edge they take in its tail.", "The empty d shell of Cs isn't projected on, though those of Ca, Sr and Ba are. So the other atoms' figures take in part of that weight, and can read up to about a fifth higher than they would beside one of those three.", "The rest of the states lies in shells that aren't named, such as most elements' outer s, or in no orbital, as between the atoms. Most metals' empty p shells aren't projected on, so their neighbours' counts and shares take in part of that weight.", "These states are calculated without spin–orbit coupling, which would split Cs 5p and In 5p."], "caution": "The crystal's structure or ground state is in some doubt; see the notes after the results.", "values": {"filled_shells": {"Cs 5p": {"electrons_per_atom": 6.0, "centre_eV": -9.28, "lower_mark_eV": -9.4, "upper_mark_eV": -9.2}, "In 5s": {"electrons_per_atom": 1.3, "centre_eV": -4.48, "lower_mark_eV": -8.2, "upper_mark_eV": -0.3}, "In 5p": {"electrons_per_atom": 1.1, "centre_eV": null, "lower_mark_eV": null, "upper_mark_eV": -3.6}, "Cl 3p": {"electrons_per_atom": 5.6, "centre_eV": -4.33, "lower_mark_eV": -6.1, "upper_mark_eV": -3.7}}, "states_at_the_fermi_level_per_eV_per_atom": 0.16, "mean_states_per_eV_per_atom_in_ranges_from_the_fermi_level": {"−1.5 to 0 eV": 0.095, "−0.3 to 0 eV": 0.15, "0 to 0.3 eV": 0.14, "0 to 1.5 eV": 0.1}, "shares_at_the_fermi_level_percent": {"In 5s": 52, "Cl 3p": 32, "In 5p": 7, "the rest": 8}, "states_at_the_fermi_level_per_eV_per_atom_of_its_element": {"In 5s": 0.52, "In 5p": 0.069, "Cl 3p": 0.09}}, "structure": {"cell": {"a": 5.342, "c": 27.892}, "sites": [["Cs", "2a", 0, 0, 0], ["Cs", "4e", 0, 0, 0.1822], ["In", "4e", 0, 0, 0.4016], ["Cl", "2b", 0, 0, 0.5], ["Cl", "4e", 0, 0, 0.3046], ["Cl", "8g", 0, 0.5, 0.096]], "relaxed_in": "r²SCAN+rVV10", "starting_structure": "a calculated one from the Alexandria database"}, "ground_state": {"method": "r²SCAN+rVV10", "program": "our DFT code", "energy_above_hull_meV_per_atom": 72, "magnetic_order": "none"}, "notes_on_the_results": {"notes": ["Part of In 5p lies far down, among the s bands, which pull its lower mark down to −16.6 eV, and can pull its centre too, which comes out at −7.41 eV, so neither is given as a value.", "Within 1.5 eV of the Fermi level the density of states, per eV and atom and averaged over about 0.1 eV, is highest (0.17) at −0.05 eV. It stays above half of that from −0.93 to +0.97 eV. Within 1.5 eV of the Fermi level it is lowest (0.037) at the upper end of that range.", "The remaining notes are on the crystal's structure and ground state.", "In our runs, under 1% of the halogen-rich crystals that began from a measured structure were metals without moments. So the real crystal may distort, split its valences or take moments, and have a gap, though HSE06 seldom opened one in such a metal's own structure."]}, "run_times": {"this_property": ["Our DFT code, r²SCAN+rVV10 single point with density of states (12 atoms, 7×7×7 k-mesh, 13×13×13 k-mesh for the density of states): 61 s on 16 vCPUs (Intel Xeon)."]}}